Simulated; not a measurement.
{"film": "PtSi", "face": "PtSi(011)", "precursor": "Pt(CH3)2(CO)2", "co_reactants": ["SiHCl3", "H2"], "about": "A calculated cycle of thermal atomic layer deposition (ALD), in growth on one face of the film itself, so it says nothing of nucleation on another material. Its values are calculated, and use a measurement only where they say so. The precursor and the process may never have been tried, and volatility wasn't calculated. * marks an adsorbed species, (g) a gas and (s) a solid. Formulas show which atoms are joined, and no multiple bonds.", "caveat": "In rev-vdW-DF2's tests of this slab with Cl, CO and an adatom, a finer k-mesh than the energies' moved an energy of adsorption by up to 0.02 eV (1.4%), and more held layers by 0.11 eV (9.7%), where the percentages are of those energies' mean size.", "series": ["Thermal ALD on PtSi(011) with SiHCl3 and then H2, in which the metal's precursor changes", "Thermal ALD on PtSi(011) from Pt(CH3)2(CO)2, in which the co-reactant changes", "Thermal ALD from Pt(CH3)2(CO)2 and SiHCl3 and then H2, in which the film or its face changes"], "conditions": "Pt(CH3)2(CO)2 at 10 Pa for 2 s, then SiHCl3 at 100 Pa for 10 s, then H2 at 100 Pa for 10 s, each followed by 5 s in vacuum.", "method": {"slab": "The slab was cut from the crystal at rev-vdW-DF2's lattice (a = 5.657, b = 3.626, c = 5.967 Å), and is 8.2 Å thick, with its lowest 50% of atoms held and Si outermost. In rev-vdW-DF2 it had the lowest surface energy of 37 endings of 9 low-index faces that aren't polar, each in its smallest cell, at chemical potentials midway between those of the film's equilibria with its two neighbouring solids.", "dft": "Plane-wave PAW DFT in our DFT code. Each adsorbed fragment and each step was calculated alone on a slab about 11 to 14 Å wide. Learned potentials proposed poses and paths, and rev-vdW-DF2 gave the structures and the adsorbates' harmonic vibrations. r²SCAN+rVV10, optB88-vdW and RPBE are single points on those. optB88-vdW is close kin to rev-vdW-DF2, so their agreement shows little. RPBE has no dispersion, and can leave a molecule unbound on those structures, which acts as a false barrier to its landing, so its kinetics means little for bulky precursors.", "network": "The steps were listed by rule: the loss of each ligand, the scissions of small fragments, chosen transfers of H and of ligands, and the ways to volatile products. A step outside that list may be faster. A metal complex or silane that any of our cycles doses is taken only in the pose in which it lands, even where a step makes it on the face. Some have a form that is lower by 0.2 to about 2 eV, so such a step can be far too slow. No step here joins C* to C2*, which can matter. ", "rates": "Harmonic transition-state theory, on the adsorbates' own modes less a saddle's lowest, with those under 50 cm⁻¹ raised to that, and ideal gases with their full entropy. There's no tunnelling, and equivalent paths count once. Diffusion and a molecule's landing in its adsorbed state are assumed to have no barrier. An atom joins or leaves a solid, with no barrier, as a bare adatom. On a flat face a lone one usually lies well above the solid, so the last ligand may leave more easily at a real step or island. A metal atom can also do so with one of the face's O, as at a kink, and in a further run with one halogen. Either can give etching, which may or may not be real. Where DFT's layers of a compound film's own elements, or of Al or Zn, gather into islands, atoms also pass straight between those and the solids, which can speed etching as well as growth, though a step's values are a lone adatom's. Other atoms first have to leave theirs.", "simulation": "Our own mean-field rate equations, with 15 sites a nm² and nothing fitted to measurements, ran from the clean face for up to 100 cycles. Residues can go on building up for thousands, so even a growth that isn't marked as still changing may later fall, or stop. By-products never return, one with a metal, Si or B but no C or H leaves no faster than its vapour pressure in that functional allows (where it isn't also a reactant, and the calculated solids and 100 Pa of O2 can make it up; RPBE's is often many powers of ten above the others', and can give false etching), and the face keeps its structure. In a cycle, residues stay on top and block the face, and a solid that their chemical potentials favour is only noted. The precursor was also run by itself, on the steps that all its cycles on this face share, and once more with its metal's carbides, nitrides, oxides and phosphides free to grow and one atomic layer of the film within reach. Any carbon of its own can also become graphite, with no barrier, in a third such run, and in no other. In those three its own O, and its N except on a nitride, are crowded as its other fragments are. No other solid has a surface of its own, so the model can miss the growth of an oxide that ends a real window. The cycles ended sooner only where they repeated exactly, or were very slow to integrate. Any others are marked as still changing if their deposit varied by over 5% plus 0.005 atoms a nm² in the last 30, unless they swing. A swing's mean can depend on the time steps. The metal and each calculated compound of the film's two elements can grow, with no barrier to nucleation or to mixing, though a bare metal atom reaches a compound only through its pure solid, and one atomic layer of the earlier film can react in each cycle, or in the whole of a reactant's run by itself. Many windows rest on that depth. Pt2Si3 is left out, as it's unstable to PtSi and Si at 300 °C in all four functionals. Si or B that nothing takes up stays adsorbed, so its dose limits itself by assumption. Bare foreign adatoms that are under 1e-20 a site name no solid, unless the face also holds islands of them, or bare carbon chains. A gas whose solids weren't calculated is assumed to have another halide's vapour pressure: PtCl2 takes PtI2's. In rev-vdW-DF2 at 300 °C, 37 pairs of one metal's like chlorides, bromides and iodides, of which at least one was under 100 Pa, differed by a mean 0.8 powers of ten (6% of the free energy of vaporisation), and Mo's and Rh's fluorides by up to 4.", "crowding": "A fragment's binding weakens as in DFT's layers of it, or of one with the same two or more atoms other than H, and steeply beyond the densest, which a small cell can make too sharp for a large ligand. Any other, and NH3, is raised by the layer's spreading pressure times its van der Waals footprint, and if it's volatile by at most its binding. Any attraction in DFT's layers is left out, unless single atoms gather into islands. A gas with a calculated vapour pressure counts as volatile above 1e-4 Pa, a sharp switch that can itself start or stop the growth. Only this cycle's own layers lend their curves, so another cycle on this face may crowd the same fragment differently. A molecule that may lie on top of the layer takes almost no room, so one that evaporates slowly can pile up past a layer. A metal complex's saddle is raised as its reactants are, and any other by the mean of its two sides. There are no hydrogen bonds between unlike species, so NH3 and H2O are hindered too much. In 5678 of our rev-vdW-DF2 calculations of a fragment or a saddle in a layer of another, made after this rule was chosen, the mean rise was 0.52 eV, and 0.80 eV by this rule, whose mean error was 0.50 eV (77% of the rises' mean size). 40% of those layers were of O, CO, Cl or F, and 75% on pure metals. A full layer can jam, since a step's products need their whole size in it, which can give a false lack of growth. Growth can be very sensitive to those sizes: making one residue 7% smaller cut one cycle's a hundredfold, and giving fragments that differ only in H their own sizes, in place of one, moved some onsets by over 200 K, in several functionals alike. The model also assumes that H crowds only H, that bare metal atoms crowd only each other, that a co-reactant's own O, N, halogen, Si, B, Al or Zn species crowd only each other (but for O beside a halide or oxide precursor), and that all the rest crowd each other. In DFT's layers those groups do crowd each other. The assumption stands in for a real layer's defects and for reactions on top of it, so the groups' amounts can add up to more than a real face holds. One further run has a single group."}, "checks_against_measurements": ["This model missed our pass mark against published processes (70% of each outcome right, and temperatures within 50 K, better than guessing their median and 75% in order). So did an earlier version, whose cases guided its changes. It ran at its own doses, on flat faces, and is fitted to no case, but wasn't built blind to any. Growth counted, self-limited or not, at any temperature that the paper tried, unless one foreign solid stayed favoured. The figures are rev-vdW-DF2's. Its new cases are too few for a pass. Of 6 processes that grew the metal, it grew it in 3, but all of those are just old cases with one more dose. In 6 that grew an oxide or a nitride, it grew no metal, but nothing else either. For 7 precursors, its temperatures of decomposition were a mean 219 K from the published ones (42% of the absolute temperature; +162 K with its sign), or 120 K (23%; +40 K) if their carbon can become graphite, against 85 K for guessing their median. Many of the published ones are only upper bounds, and one is disputed. On the old cases, which are no test of the changes, it grew the metal in 19 of the 24 that did (RPBE in 4, and rev-vdW-DF2 in 2 if every adsorbate crowds every other), and wrongly in 3 of the 11 that didn't. It was off by 78 K (16%; +58 K) in 18 lowest reported temperatures of growth, against 47 K for guessing, and by 267 K (50%; +255 K) in 8 of decomposition, or 126 K (24%; +37 K) with graphite, against 86 K. Temperatures outside 50 to 650 °C count as those ends, and without graphite 9 of the 15 precursors didn't decompose below 650 °C. Most of the processes that grew the metal burn the ligands of Ru, Rh or Ir, and none confirms the model's growth from a chloride, or of a silicide or an aluminide.", "Against the tabulated enthalpies of 26 whole reactions of 12 precursors (halides, carbonyls and RuO₄), for each molecule of precursor, the mean absolute error was 1.57 eV (47% of the mean size) in rev-vdW-DF2, 1.59 (47%) in r²SCAN+rVV10, 1.94 (57%) in optB88-vdW and 1.76 (52%) in RPBE. Every one was too far uphill in every method, so the methods' spread doesn't show this error. VASP repeated three of them in all but RPBE, and was a further 0.05 to 0.36 eV uphill (2% to 13% of the error). In rev-vdW-DF2, 93 differences between them of over 0.3 eV (5.1 on average) were 15% off, and 95% had the right sign. So rev-vdW-DF2 missed our pass mark (0.5 eV and 15%). For 3 that burn two precursors' ligands, the mean absolute error was 5.53 eV (8.9% of the mean size) in rev-vdW-DF2, 4.46 (7.1%) in r²SCAN+rVV10, 5.67 (9.1%) in optB88-vdW and 4.88 (7.8%) in RPBE. So rev-vdW-DF2 missed our pass mark (the same).", "Against 15 barriers of small molecules on Ru, Rh, Ir and NiAl, derived from measurements (three are those of functionals that match molecular beams, one of them RPBE), the mean absolute error was 0.41 eV (46% of the mean size) in rev-vdW-DF2, 0.50 (55%) in r²SCAN+rVV10, 0.35 (39%) in optB88-vdW and 0.16 (18%) in RPBE. On average rev-vdW-DF2 put the 7 from the gas 0.56 eV (77%) too low, the 5 splittings on the surface 0.29 eV (31%) too low and the 3 recombinations 0.28 eV (22%) too high. In rev-vdW-DF2, 29 differences between them of over 0.2 eV (0.87 on average) were 58% off, and 86% had the right sign. So rev-vdW-DF2 missed our pass mark (0.2 eV and 25%, with differences under 50% off and 85% right in sign). RPBE met it. Trends between faces are barely tested. No measured case had a halogen, a precursor or a large ligand, or was on Mo or a silicide.", "Against 9 binding energies of H, O and small molecules on Ru, Rh and Ir, derived from measurements, the mean absolute error was 0.33 eV (29% of the mean size) in rev-vdW-DF2, 0.49 (43%) in r²SCAN+rVV10, 0.33 (29%) in optB88-vdW and 0.29 (25%) in RPBE. In rev-vdW-DF2, all of them were too strong. RPBE's error is mostly that of NH₃ and two alkanes, which it binds too weakly or not at all. In rev-vdW-DF2, 7 differences between them of over 0.2 eV (0.61 on average) were 25% off, and 100% had the right sign. So rev-vdW-DF2 missed our pass mark (0.2 eV and 25%, with differences under 50% off and 85% right in sign). Trends between faces are barely tested. No measured case had a halogen, a precursor or a large ligand, or was on Mo or a compound."], "this_network": {"fragments": 71, "steps": {"with a saddle": 108, "with no saddle on their lowest proposed path": 3, "with an estimated top": 1, "dropped, since a fragment of theirs falls apart by itself": 2}, "layers": 16}, "how_steps_are_given": "Each functional's list is the reaction energy and the barrier (electronic, in eV), and log10 of the rate constant per second at 200, 300 and 400 °C. All are for the bare face, and count from reactants that lie apart, so crowding changes them. A rate is the constant times each reactant's coverage, and a landing's is for one site at its dose's pressure. The bonds and the prefactor are rev-vdW-DF2's, and the prefactor goes with the electronic barrier at 300 °C. The lists of fastest steps rank only scissions, chosen transfers and desorption, and not additions or most other reverse steps, which may be faster.", "cycle": {"simulation": "rev-vdW-DF2's at 275 °C", "outcome": "unlimited growth, off the film's composition, with solid C favoured", "its last cycle's balance for each Pt atom, to two figures, without traces but with side reactions, which an endless supply of gas can make huge": "Pt(CH3)2(CO)2(g) → 0.98 Pt(s) + 0.14 C2H4(g) + 2 CO(g) + 1.5 CH3(g) + 0.25 CH4(g)", "doubt": "For its gases to leave at 275 °C, the model's crowding has to weaken their binding: CH3's by at least 1.0 eV. On a real face they may stay, or react in another way.", "route": "One closed route along that cycle's net flows, for one unit of Pt. Others run beside it, so its net reaction needn't be the balance. On balance this route takes up no SiHCl3 and H2.", "net": {"reaction": "Pt(CH3)2(CO)2(g) → Pt(s) + 2 CO(g) + 2 CH3(g)", "electronic energy, and free energy at 200, 300 and 400 °C with each gas at 1 bar, in eV": {"rev-vdW-DF2": [4.14, 1.83, 1.42, 1.01], "r²SCAN+rVV10": [3.83, 1.52, 1.11, 0.7], "optB88-vdW": [4.02, 1.71, 1.3, 0.89], "RPBE": [4.05, 1.74, 1.33, 0.92]}, "agreement": "The functionals agree on the sign at 300 °C, where they differ by up to 0.31 eV, or 24% of its mean size.", "by_other_methods": {"about": "Enthalpy at 298 K, partly from measurement. The gases and the solid's free atoms are in each method, in Gaussians, with rev-vdW-DF2's vibrations. The atoms condense by their elements' measured enthalpies of sublimation (CRC Handbook, 2000), and a compound forms from its elements in rev-vdW-DF2. It has no spin–orbit coupling, whose lowering of a heavy atom would put deposition further downhill. No rate or simulation uses it. Against the tabulated enthalpies of 12 reductions of gaseous halides and oxides by H₂, the mean absolute error was 0.46 eV (20% of the mean size) in ωB97M-V, 0.55 (23%) in ωB97M(2) and 0.35 (15%) in CCSD(T). So ωB97M-V missed our pass mark (0.5 eV and 15%). On the 26 reactions by which the slabs' methods were checked, the mean absolute error was 0.72 eV (21% of the mean size) in ωB97M-V, 0.85 (25%) in ωB97M(2) and 0.32 (9.4%) in CCSD(T). On the 3 that burn ligands, the mean absolute error was 1.68 eV (2.7% of the mean size) in ωB97M-V, 1.68 (2.7%) in ωB97M(2) and 0.32 (2.1%) in CCSD(T) (on the 1 that gave a value). No scored case had Rh or Ir.", "enthalpy_at_25_°C_eV": {"CCSD(T)": 3.12, "ωB97M-V": 2.81, "ωB97M(2)": 3.36}}}, "doses": [{"dose": "Pt(CH3)2(CO)2", "sum": "Pt(CH3)2(CO)2(g) → Pt(s) + 2 CO(g) + 2 CH3(g)", "steps": [{"step": "Pt(CH3)2(CO)2(g) → Pt(CH3)2(CO)2*", "rev-vdW-DF2": [-1.35, 0.0, 3.7, 3.6, 3.6], "r²SCAN+rVV10": [-1.64, 0.0, 3.7, 3.6, 3.6], "optB88-vdW": [-1.43, 0.0, 3.7, 3.6, 3.6], "RPBE": [-0.2, 0.0, 0.4, 0.3, 0.2]}, {"step": "Pt(CH3)2(CO)2* → Pt(CH3)(CO)2* + CH3*, with no saddle by assumption", "note": "Many starts of Pt(CH3)2(CO)2* fell apart as they relaxed on the learned potential PET-MAD, so the simulation lets it split and rejoin with no saddle, beside any path that has one. DFT didn't test that.", "reaction_energy_eV": {"rev-vdW-DF2": -1.43, "r²SCAN+rVV10": -1.62, "optB88-vdW": -1.37, "RPBE": -1.56}}, {"step": "Pt(CH3)(CO)2* → Pt(CO)2* + CH3*", "rev-vdW-DF2": [-1.66, 0.11, 11.9, 12.1, 12.2], "r²SCAN+rVV10": [-1.92, 0.06, 12.4, 12.5, 12.5], "optB88-vdW": [-1.59, 0.16, 11.3, 11.6, 11.8], "RPBE": [-1.69, 0.19, 11.1, 11.4, 11.6], "bonds_at_the_saddle": "Pt–C 2.31 Å", "log10_prefactor": 13.1}, {"step": "Pt(CO)2* → Pt(CO)* + CO*", "rev-vdW-DF2": [0.31, 0.62, 5.8, 6.9, 7.7], "r²SCAN+rVV10": [0.28, 0.75, 4.4, 5.8, 6.7], "optB88-vdW": [0.3, 0.6, 6.0, 7.1, 7.9], "RPBE": [0.2, 0.75, 4.4, 5.8, 6.7], "bonds_at_the_saddle": "Pt–C 2.75 Å", "log10_prefactor": 12.4}, {"step": "Pt(CO)* → Pt* + CO*", "rev-vdW-DF2": [1.42, 1.52, -3.3, -0.5, 1.4], "r²SCAN+rVV10": [1.51, 1.63, -4.5, -1.5, 0.6], "optB88-vdW": [1.4, 1.51, -3.3, -0.5, 1.4], "RPBE": [1.72, 1.84, -6.7, -3.4, -1.0], "bonds_at_the_saddle": "Pt–C 2.82 Å", "log10_prefactor": 12.8}, {"step": "CO* → CO(g)", "times": "2", "rev-vdW-DF2": [0.64, 0.64, 9.2, 10.2, 10.9], "r²SCAN+rVV10": [0.78, 0.78, 7.7, 9.0, 9.9], "optB88-vdW": [0.61, 0.61, 9.5, 10.5, 11.1], "RPBE": [0.34, 0.34, 12.4, 12.8, 13.1], "log10_prefactor": 15.9}, {"step": "CH3* → CH3(g)", "times": "2", "rev-vdW-DF2": [3.03, 3.03, -14.7, -9.3, -5.6], "r²SCAN+rVV10": [3.08, 3.08, -15.2, -9.8, -6.0], "optB88-vdW": [2.99, 2.99, -14.3, -9.0, -5.3], "RPBE": [2.65, 2.65, -10.7, -6.0, -2.8], "log10_prefactor": 17.3}, {"step": "Pt* → Pt(s)", "reaction_energy_eV": {"rev-vdW-DF2": -0.51, "r²SCAN+rVV10": -0.51, "optB88-vdW": -0.49, "RPBE": -0.42}}]}]}, "competing_reactions": {"fastest_steps_of_each_reactant_and_ligand": {"Pt(CH3)2(CO)2*": [{"step": "Pt(CH3)2(CO)2* → Pt(CH3)(CO)2* + CH3*, with no saddle by assumption", "values": "as above"}, {"step": "Pt(CH3)2(CO)2* → Pt(CH3)(CO)2* + CH3*", "rev-vdW-DF2": [-1.43, 0.29, 9.1, 9.6, 10.0], "r²SCAN+rVV10": [-1.62, 0.26, 9.5, 9.9, 10.3], "optB88-vdW": [-1.37, 0.35, 8.5, 9.1, 9.6], "RPBE": [-1.56, 0.44, 7.5, 8.3, 8.8], "bonds_at_the_saddle": "Pt–C 2.28 Å", "log10_prefactor": 12.2}, {"step": "Pt(CH3)2(CO)2* → Pt(CH3)2(CO)* + CO*", "rev-vdW-DF2": [0.02, 0.52, 7.6, 8.5, 9.2], "r²SCAN+rVV10": [-0.12, 0.4, 8.8, 9.5, 10.0], "optB88-vdW": [0.14, 0.61, 6.7, 7.8, 8.5], "RPBE": [-0.05, 0.62, 6.5, 7.6, 8.4], "bonds_at_the_saddle": "Pt–C 2.47 Å", "log10_prefactor": 13.1}, {"step": "Pt(CH3)2(CO)2* → Pt(CH3)2(CO)2(g)", "rev-vdW-DF2": [1.35, 1.35, 4.1, 6.4, 8.0], "r²SCAN+rVV10": [1.64, 1.64, 0.9, 3.8, 5.8], "optB88-vdW": [1.43, 1.43, 3.1, 5.6, 7.4], "RPBE": [0.2, 0.2, 13.0, 13.1, 13.1], "log10_prefactor": 18.2}], "SiHCl3*": [{"step": "SiHCl3* → SiHCl3(g)", "rev-vdW-DF2": [0.37, 0.37, 12.6, 13.0, 13.1], "r²SCAN+rVV10": [0.42, 0.42, 12.1, 12.6, 13.0], "optB88-vdW": [0.49, 0.49, 11.3, 12.0, 12.5], "RPBE": [-0.23, 0.0, 13.0, 13.1, 13.1], "log10_prefactor": 16.3}, {"step": "SiHCl3* → SiCl3* + H*", "rev-vdW-DF2": [-1.34, 0.31, 9.5, 9.9, 10.2], "r²SCAN+rVV10": [-1.62, 0.29, 9.6, 10.0, 10.3], "optB88-vdW": [-1.28, 0.38, 8.7, 9.2, 9.7], "RPBE": [-1.25, 0.34, 9.1, 9.6, 10.0], "bonds_at_the_saddle": "Si–H 1.63 Å", "log10_prefactor": 12.6}, {"step": "SiHCl3* → SiHCl2* + Cl*", "rev-vdW-DF2": [-1.38, 0.47, 7.3, 8.2, 8.8], "r²SCAN+rVV10": [-1.63, 0.49, 7.1, 8.0, 8.7], "optB88-vdW": [-1.32, 0.49, 7.1, 8.1, 8.7], "RPBE": [-1.29, 0.69, 5.0, 6.3, 7.2], "bonds_at_the_saddle": "Si–Cl 2.13 Å", "log10_prefactor": 12.4}], "H2*": [{"step": "H2* → H2(g)", "rev-vdW-DF2": [0.05, 0.05, 11.8, 11.7, 11.6], "r²SCAN+rVV10": [0.05, 0.05, 11.8, 11.8, 11.7], "optB88-vdW": [0.07, 0.07, 11.6, 11.5, 11.5], "RPBE": [-0.01, 0.0, 12.4, 12.3, 12.1], "log10_prefactor": 12.2}, {"step": "H2* → 2 H*", "rev-vdW-DF2": [-1.23, 0.43, 6.1, 6.7, 7.1], "r²SCAN+rVV10": [-1.59, 0.31, 7.4, 7.8, 8.0], "optB88-vdW": [-1.2, 0.5, 5.3, 6.1, 6.6], "RPBE": [-1.2, 0.5, 5.4, 6.1, 6.6], "bonds_at_the_saddle": "H–H 0.98 Å", "log10_prefactor": 10.5}], "CH3*": [{"step": "CH3* → CH2* + H*", "rev-vdW-DF2": [0.87, 1.88, -6.5, -3.2, -0.9], "r²SCAN+rVV10": [0.83, 2.0, -7.8, -4.3, -1.8], "optB88-vdW": [0.9, 1.95, -7.2, -3.8, -1.4], "RPBE": [1.0, 2.07, -8.6, -4.9, -2.3], "bonds_at_the_saddle": "C–H 1.79 Å", "log10_prefactor": 13.3}, {"step": "CH3* → CH3(g)", "values": "as above"}], "CO*": [{"step": "CO* → CO(g)", "values": "as above"}, {"step": "CO* → C* + O*", "rev-vdW-DF2": [0.87, 2.24, -11.6, -7.5, -4.7], "r²SCAN+rVV10": [0.71, 2.41, -13.4, -9.0, -6.0], "optB88-vdW": [0.82, 2.19, -11.1, -7.1, -4.3], "RPBE": [1.08, 2.52, -14.6, -10.0, -6.7], "bonds_at_the_saddle": "C–O 2.20 Å", "log10_prefactor": 12.2}]}, "the_precursor_alone": {"about": "One dose and purge of the precursor on the clean face at 400 °C, in rev-vdW-DF2's simulation.", "gases_given_off_less_taken_up_per_nm2": {"CO(g)": 21, "Pt(CH3)2(CO)2(g)": -10, "C2H4(g)": 6.4, "H2(g)": 6.2, "CH3(g)": 3.8, "CH4(g)": 0.091, "C2H2(g)": 0.0059}, "left_on_each_nm2": {"CH3*": 4.2, "Pt*": 2.9, "H*": 0.19}, "one_of_its_routes": "Pt(CH3)2(CO)2(g) → Pt* + 2 CO(g) + 2 CH3(g)", "steps": [{"step": "Pt(CH3)2(CO)2(g) → Pt(CH3)2(CO)2*", "values": "as above"}, {"step": "Pt(CH3)2(CO)2* → Pt(CH3)(CO)2* + CH3*, with no saddle by assumption", "values": "as above"}, {"step": "Pt(CH3)(CO)2* → Pt(CO)2* + CH3*", "values": "as above"}, {"step": "Pt(CO)2* → Pt(CO)* + CO*", "values": "as above"}, {"step": "Pt(CO)* → Pt* + CO*", "values": "as above"}, {"step": "CO* → CO(g)", "times": "2", "values": "as above"}, {"step": "CH3* → CH3(g)", "times": "2", "values": "as above"}]}, "by_thermodynamics": {"about": "Each reactant's most favourable overall reaction by itself or with the film, whatever its rate, among the calculated solids and this network's gases, by rev-vdW-DF2's free energy at 300 °C.", "Pt(CH3)2(CO)2": {"reaction": "3 PtSi(s) + Pt(CH3)2(CO)2(g) → 2 Pt2Si(s) + SiO2(s) + 5/2 C(s) + 3/2 CH4(g)", "electronic energy, and free energy at 200, 300 and 400 °C with each gas at 1 bar, in eV": {"rev-vdW-DF2": [-7.84, -7.34, -7.24, -7.14], "r²SCAN+rVV10": [-8.69, -8.19, -8.09, -7.99], "optB88-vdW": [-8.12, -7.62, -7.52, -7.42], "RPBE": [-6.41, -5.91, -5.82, -5.71]}, "agreement": "The functionals agree on the sign at 300 °C, where they differ by up to 2.27 eV, or 32% of its mean size."}, "SiHCl3": {"reaction": "SiHCl3(g) → 1/4 Si(s) + 3/4 SiCl4(g) + 1/2 H2(g)", "electronic energy, and free energy at 200, 300 and 400 °C with each gas at 1 bar, in eV": {"rev-vdW-DF2": [-0.01, -0.08, -0.09, -0.1], "r²SCAN+rVV10": [0.0, -0.07, -0.08, -0.09], "optB88-vdW": [0.0, -0.06, -0.07, -0.09], "RPBE": [0.08, 0.01, 0.0, -0.01]}, "agreement": "The functionals disagree on the sign at 300 °C, where they differ by up to 0.09 eV."}, "H2": "none"}, "decomposition_in_the_gas": {"method": "Single points in Gaussian bases in our DFT code, on PBE0-D3(BJ) structures, for the single steps that a search with the learned potential OrbMol-v2 found likeliest. Saddles have transition-state theory's rates, and bonds that break without one a ceiling, from rejoining at every collision. The rates are for 10 Pa of the vapour in 100 Pa of N2, and are forward ones alone, so less is lost where the products rejoin. Surfaces, chains and routes of several steps aren't counted, and can be far faster. Against 5 measured rates of silanes' and aluminium alkyls' eliminations at high pressure, the rates were off by a mean factor of 18.1 in ωB97M-V, 19.8 in PBE0-D3(BJ) and 86.0 in r²SCAN-D4. As free-energy barriers, in ωB97M-V, 8 differences between them of over 0.2 eV (0.68 on average) were 29% off, and 100% had the right sign. So ωB97M-V missed our pass mark (tenfold, with differences under 50% off and 85% right in sign). No transition metal's rate was checked, nor the slowing at low pressure. These rates aren't in the simulation.", "Pt(CH3)2(CO)2": {"fastest_at_400_°C": "Pt(CH3)2(CO)2 → Pt(CH3)2(CO) + CO", "log10 of a ceiling on the calculated channels' forward rate per second at 200, 300 and 400 °C": {"ωB97M-V": [2.3, 4.1, 5.1], "PBE0-D3(BJ)": [1.0, 3.3, 4.6], "r²SCAN-D4": [0.5, 3.0, 4.4], "ωB97M(2)": [1.6, 3.6, 4.8], "CCSD(T)": [2.5, 4.2, 5.2]}}, "SiHCl3": {"fastest_at_400_°C": "SiHCl3 → SiCl2 + HCl", "log10 of the calculated channels' forward rate per second at 200, 300 and 400 °C": {"ωB97M-V": [-18.0, -12.5, -8.6], "PBE0-D3(BJ)": [-16.2, -11.0, -7.4], "r²SCAN-D4": [-15.6, -10.5, -7.0], "ωB97M(2)": [-18.8, -13.1, -9.2], "CCSD(T)": [-18.4, -12.8, -8.9]}}, "H2": {"fastest_at_400_°C": "H2 → 2 H", "log10 of a ceiling on the calculated channels' forward rate per second at 200, 300 and 400 °C": {"ωB97M-V": [-39.8, -31.6, -25.8], "PBE0-D3(BJ)": [-38.0, -30.1, -24.5], "r²SCAN-D4": [-39.4, -31.3, -25.6], "ωB97M(2)": [-39.8, -31.6, -25.8], "CCSD(T)": [-40.2, -31.9, -26.1]}}}}, "simulated_growth": {"about": "Simulated every 25 °C. Growth is the metal's atoms a nm² in the last cycle, and counts from 0.15. It's unlimited, as in chemical vapour deposition, if it's over 30 or if a dose of the precursor by itself still deposits over a quarter as much after 200 to 1,900 s of it, on the shared steps, which lack any traps or routes that this cycle's add. That deposit may then still be changing, by tenfold or more. What one reactant deposits otherwise is named at about that share, and etching is a net loss of the metal. Such rates assume an endless supply of gas. Self-limited growth needn't be saturated, since the cycle may clear the residues that stop a reactant by itself. A window is where growth is self-limited, the metal's share of the deposit is within 9 at.% of the film's, the precursor doesn't go on depositing with its residues, and no foreign solid is named. One is named only if it's favoured at the end of every dose (in unlimited growth, of the precursor's), among the elements and the incomplete set of compounds, nearly all binary, that were calculated. The face also has to hold over one atom a nm² of each of its foreign elements, even if only in whole ligands, so a solid may be favoured within a window too. Of several, the one that gains most for each of its atoms is named, though another may be more stable. All four functionals put every checked deposition from a halide, a carbonyl or RuO4 too far uphill, by about half of its enthalpy's mean size, so a lack of growth, or etching, may be false even where they agree.", "doubt": "Any metal from the precursor by itself grows at this compound face's rates, though it would soon cover the face, so such growth may be false. The precursor's carbon has no sink in the model's main runs, so any that stays shuts the face, and limits the growth by assumption. A lack of deposition by the precursor alone, or a window's upper end, is therefore no sign that it's stable. In the other limit, if its carbon can also become graphite with no barrier, which may be too easy, the precursor alone first goes on depositing at 275 °C in rev-vdW-DF2. Only bare C atoms and chains become graphite, so any other fragments can jam the face, and delay that by over 100 K. Near or below the simulated amounts of Pt*, DFT's layers rebuild the face or react, so their saturation is unsure, and a real face may go on reacting.", "rev-vdW-DF2": {"outcomes": {"50 to 200 °C": "no growth of PtSi", "225 to 250 °C": "no growth of PtSi, with solid C favoured", "275 to 650 °C": "unlimited growth, off the film's composition, with solid C favoured"}, "°C": [100, 150, 200, 250, 300, 350, 400], "Pt in a cycle": [0, 0, 0.012, 0, 1.1, 3.8, 13], "Si in a cycle": [0, 0, 0, 0, 0.0065, 0.021, 0.12], "Pt from the precursor alone, with no sink for its carbon": [0, 0, 0.006, 0.072, 0.95, 2.9, 11], "Pt from the precursor alone, if its residues can form solids, and its carbon graphite, with no barrier": [0, 0, 0.006, 0.072, 0.95, 2.9, 11], "still_changing_in_the_last_cycle": "200 and 250 °C", "C left in broken ligands by its first dose": [0, 0, 0, 0, 0, 0, 0], "at_250_°C_where_the_cycles_give_no_growth": {"left_on_each_nm2": {"Cl*": 5.1, "CH3*": 5.0, "H*": 4.8, "Pt*": 1.8}, "most_limiting_step": "None was confirmed. Making Cl* + H* → HCl* ten times faster both ways raises the growth a few cycles later from 0.0028 to 0.0082, the most of 26 tried that pile up no residue, but that gain fades. Over the last 20 of 200 more cycles the mean growth is 0.083 with that haste, and 0.083 without. No other step was followed so long."}}, "r²SCAN+rVV10": {"outcomes": {"50 to 175 °C": "no growth of PtSi", "200 to 225 °C": "no growth of PtSi, with solid SiO2 favoured", "250 °C": "self-limited growth, off the film's composition, with solid C favoured", "275 to 650 °C": "unlimited growth, off the film's composition, with solid C favoured"}, "°C": [100, 150, 200, 250, 300, 350, 400], "Pt in a cycle": [0, 0, 0, 0.22, 2.8, 5.8, 15], "Si in a cycle": [0, 0, 0, 0, 0, 0, 0.012], "Pt from the precursor alone, with no sink for its carbon": [0, 0, 0, 0, 1.1, 5.6, 14], "Pt from the precursor alone, if its residues can form solids, and its carbon graphite, with no barrier": [0, 0, 0, 0, 1.1, 5.6, 14], "still_changing_in_the_last_cycle": "250 °C", "C left in broken ligands by its first dose": [0, 0, 0, 0, 0, 0, 0], "at_225_°C_where_the_cycles_give_no_growth": {"left_on_each_nm2": {"Pt(CO)*": 5.1, "H*": 5.1, "Cl*": 5.1, "CH3*": 0.79}, "most_limiting_step": "Pt(CO)* → Pt* + CO*, in the dose and purge of SiHCl3. Its barrier on the bare face is 1.63 eV. Made ten times faster both ways, it raises the growth a few cycles later from 0.039 to 0.28, the most of 5 tried that pile up no residue. Over the last 20 of 200 more cycles the mean growth is 0.13 with that haste, and 7.8e-05 without. It makes a bare adatom, which real growth may not need."}}, "optB88-vdW": {"outcomes": {"50 to 200 °C": "no growth of PtSi", "225 to 250 °C": "no growth of PtSi, with solid C favoured", "275 to 650 °C": "unlimited growth, off the film's composition, with solid C favoured"}, "°C": [100, 150, 200, 250, 300, 350, 400], "Pt in a cycle": [0, 0, 0.013, 0, 1.4, 4.3, 13], "Si in a cycle": [0, 0, 0, 0, 0, 0.014, 0.067], "Pt from the precursor alone, with no sink for its carbon": [0, 0, 0.007, 0.11, 1.3, 3.9, 11], "Pt from the precursor alone, if its residues can form solids, and its carbon graphite, with no barrier": [0, 0, 0.007, 0.11, 1.3, 3.9, 11], "C left in broken ligands by its first dose": [0, 0, 0, 0, 0, 0, 0], "at_250_°C_where_the_cycles_give_no_growth": {"left_on_each_nm2": {"Pt*": 5.9, "Cl*": 5.1, "H*": 4.9, "CH3*": 4.9}, "most_limiting_step": "None was confirmed. Making Cl* + H* → HCl* ten times faster both ways raises the growth a few cycles later from 0.0013 to 0.0045, the most of 25 tried that pile up no residue, but that gain fades. Over the last 20 of 200 more cycles the mean growth is 0.12 with that haste, and 0.12 without. No other step was followed so long."}}, "RPBE": {"outcomes": {"50 to 200 °C": "no growth of PtSi", "225 to 300 °C": "no growth of PtSi, with solid C favoured", "325 °C": "self-limited growth, off the film's composition, with solid C favoured", "350 to 475 °C": "unlimited growth, off the film's composition, with solid C favoured", "500 to 650 °C": "unlimited growth, off the film's composition"}, "°C": [100, 150, 200, 250, 300, 350, 400], "Pt in a cycle": [0, 0, 0, 0, 0.013, 0.96, 2.0], "Si in a cycle": [0, 0, 0, 0, 0.0065, 0.012, 0.036], "Pt from the precursor alone, with no sink for its carbon": [0, 0, 0, 0, 0.019, 0.33, 1.4], "Pt from the precursor alone, if its residues can form solids, and its carbon graphite, with no barrier": [0, 0, 0, 0, 0.019, 0.33, 1.4], "still_changing_in_the_last_cycle": "300 °C", "C left in broken ligands by its first dose": [0, 0, 0, 0, 0, 0, 0], "at_300_°C_where_the_cycles_give_no_growth": {"left_on_each_nm2": {"Pt(CO)*": 5.9, "H*": 3.3, "Cl*": 2.9, "Pt*": 1.6}, "most_limiting_step": "None was confirmed. Making SiHCl3* → SiCl3* + H* ten times faster both ways raises the growth a few cycles later from 0.013 to 0.097, the most of 18 tried that pile up no residue, but that gain fades. Over the last 20 of 200 more cycles the mean growth is 0.082 with that haste, and 0.082 without. No other step was followed so long."}}, "rev-vdW-DF2, if every adsorbate crowds every other": {"50 to 200 °C": "no growth of PtSi", "225 to 250 °C": "no growth of PtSi, with solid C favoured", "275 to 650 °C": "unlimited growth, off the film's composition, with solid C favoured"}, "rev-vdW-DF2, if a metal atom can join or leave the film with one halogen, as at a kink": {"50 to 200 °C": "no growth of PtSi", "225 to 250 °C": "no growth of PtSi, with solid C favoured", "275 to 650 °C": "unlimited growth, off the film's composition, with solid C favoured"}}, "one_simulated_cycle": {"about": "Cycle 100 of rev-vdW-DF2's simulation at 275 °C, on each nm². Only the largest amounts are given.", "doses": [{"dose": "Pt(CH3)2(CO)2", "gases_given_off_less_taken_up": {"CH3(g)": 0.48, "CO(g)": 0.46, "H2(g)": 0.43, "Pt(CH3)2(CO)2(g)": -0.33, "C2H4(g)": 0.048, "CH4(g)": 0.026}, "left_after_its_purge": {"Pt*": 13, "Cl*": 5.1, "CH3*": 4.8, "H*": 3.1, "Pt(CO)*": 0.22}, "change_in_solids": {"Pt(s)": 0.13}}, {"dose": "SiHCl3", "gases_given_off_less_taken_up": {"H2(g)": 0.44, "CO(g)": 0.15, "CH4(g)": 0.02}, "left_after_its_purge": {"Pt*": 13, "Cl*": 5.1, "CH3*": 4.8, "H*": 2.2, "Pt(CO)*": 0.077}, "change_in_solids": {"Pt(s)": 0.14}}, {"dose": "H2", "gases_given_off_less_taken_up": {"H2(g)": -0.87, "CO(g)": 0.051, "CH4(g)": 0.036, "HCl(g)": 0.0062}, "left_after_its_purge": {"Pt*": 13, "Cl*": 5.1, "CH3*": 4.8, "H*": 3.9}, "change_in_solids": {"Pt(s)": 0.051}}]}, "simulated_window_up_to_400_°C": {"rev-vdW-DF2": "none", "r²SCAN+rVV10": "none", "optB88-vdW": "none", "RPBE": "none", "agreement": "No functional has one.", "rev-vdW-DF2, if every adsorbate crowds every other": "none", "rev-vdW-DF2, if a metal atom can join or leave the film with one halogen, as at a kink": "none", "self-limited growth, without the window's other conditions": {"rev-vdW-DF2": "none", "r²SCAN+rVV10": "250 °C", "optB88-vdW": "none", "RPBE": "325 °C"}}}